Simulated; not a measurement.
{"formula": "Hf", "space_group": "P6_3/mmc", "property": "the elastic constants, and the bulk, shear and Young's moduli", "method": {"name": "small strains, starting from the crystal as relaxed in BLYP", "program": "our DFT code", "run_in": "BLYP", "as_run": ["Our DFT code strained the relaxed crystal, in BLYP."], "in_general": "The cell is strained slightly along each independent direction, its atoms are relaxed, and the elastic constants are read from the stresses, in the ground state's own method and magnetic order. The moduli are Hill's means for a dense polycrystal at 0 K. They say how a perfect crystal gives at first, and nothing of when it yields or breaks. Our DFT code, VASP or ABINIT gives the forces and stresses, and our own scripts fit the constants to them. Outside our DFT code they also relax the atoms, and they correct VASP's stress for its cutoff."}, "notes": ["Our DFT code strained the relaxed crystal, in BLYP."], "values": {"bulk_modulus_in_GPa": 102, "shear_modulus_in_GPa": 49, "Young's_modulus_in_GPa": 127}, "structure": {"cell": {"a": 3.233, "c": 5.107}, "sites": [["Hf", "2c", "1/3", "2/3", 0.25]], "relaxed_in": "BLYP", "starting_structure": "a measured one from the Crystallography Open Database"}, "notes_on_the_results": {"notes": ["Elastic constants in GPa (atoms relaxed under strains of about 2%, x along a and y in the plane of a and b): C₁₁ = 167, C₁₂ = 66.7, C₁₃ = 69.2, C₃₃ = 178, C₄₄ = 46.3.", "A polycrystal, by Hill's mean: bulk modulus 102 GPa, shear modulus 48.9 GPa, Young's modulus 127 GPa, Poisson's ratio 0.29."]}, "run_times": {"this_calculation": ["Our DFT code, BLYP relaxation in a fixed cell for the elastic constants, 2 runs (2 atoms, 10,000 k-points, 1 step): 7 s each on 4 vCPUs (AMD EPYC).", "Our DFT code, BLYP relaxation in a fixed cell for the elastic constants, 2 runs (2 atoms, 10,000 k-points): 45 s (3 steps) and 57 s (4 steps) on 16 vCPUs (Intel Xeon).", "Together these used 28 vCPU-minutes."]}}